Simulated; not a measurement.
{"formula": "RbAgSO4", "space_group": "P31c", "property": "effective masses", "method": {"name": "r²SCAN without spin–orbit coupling or phonons, as the bare bands' conductivity masses, averaged over each edge's carriers at 300 K", "program": "The DFT code and BoltzTraP2 26.3.1", "known_error": "We have no test on bands as narrow as its holes', whose masses depend strongly on the functional, and whose real carriers often hop as small polarons, while in our tests the electrons' masses of 12 semiconductors were 8% off HSE06's."}, "notes": ["A carrier's mass is the harmonic mean over directions.", "The distance to the next band is the least at one k-point, among the states within 0.1 eV of the edge.", "Values are capped at 50 mₑ. A heavier mass is only rough, and the interpolation's noise can make it far too light.", "The remaining notes are on the crystal's structure and ground state.", "r²SCAN puts Cu's and Ag's filled d levels too high, so such a compound's gap is typically 0.8 to 1.5 eV too narrow, and can close."], "structure": {"cell": {"a": 5.504, "c": 9.196}, "sites": [["Rb", "2a", 0, 0, 0], ["Ag", "2b", "1/3", "2/3", 0.2265], ["S", "2b", "1/3", "2/3", 0.7988], ["O", "2b", "1/3", "2/3", 0.9593], ["O", "6c", 0.1095, 0.3896, 0.744]], "relaxed_in": "r²SCAN", "starting_structure": "a calculated one, made by putting other elements into a structure from the Materials Project or the Crystallography Open Database and relaxing it with the learned potential PET-OMat"}, "values": {"electron_mass_mₑ": 0.59, "electron_masses_by_direction_mₑ": {"in the ab plane": 0.54, "along c": 0.7}, "electron_density_of_states_mass_mₑ": 0.58, "effective_density_of_conduction_states_at_300_K_per_cm3": 1.1e+19, "conduction_bottom_at": "Γ", "distance_to_the_next_conduction_band_eV": 0.95, "hole_mass_mₑ": 4.1, "hole_masses_by_direction_mₑ": {"in the ab plane": 2.7, "along c": "over 50"}, "hole_density_of_states_mass_mₑ": 14, "effective_density_of_valence_states_at_300_K_per_cm3": 1.4e+21, "valence_top_at": "M", "distance_to_the_next_valence_band_eV": 0.0}, "ground_state": {"method": "r²SCAN", "program": "dft", "energy_above_hull_meV_per_atom": 16, "magnetic_order": "none"}, "notes_on_the_results": {"notes": ["Holes, whose edge lies at M: 2.72 mₑ in the ab plane and 420 along c, with a harmonic mean of 4.06. Their density-of-states mass, with all bands and valleys, is 14.4 mₑ. At the edge's own wavevector, the next band lies 0.02 eV lower. Among the states within 0.1 eV of the edge, that vertical distance falls to zero."]}, "run_times": {"this_property": ["r²SCAN single point with band energies, 2 runs (14 atoms, 48 k-points): 25 s (bands at 40 k-points) and 25 s (bands at 32 k-points) on 4 vCPUs (Intel Xeon).", "r²SCAN single point with band energies, 3 runs (14 atoms, 48 k-points): from 11 s (bands at 187 k-points) to 16 s (bands at 320 k-points) on 16 vCPUs (AMD EPYC), summing to 38 s.", "BoltzTraP2, band interpolation and Boltzmann transport (14 atoms, 5 bands, 219 irreducible k-points): 6 s on 4 vCPUs (AMD EPYC).", "Together these used 14 vCPU-minutes."]}}